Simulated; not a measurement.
{"formula": "La5Ge6", "space_group": "Cmmm", "property": "surface energy and work function", "of": {"face": "(0 0 1)", "termination": "half a plane of La2Ge4, with La3Ge2 at 2.30 Å beneath it as cut"}, "method": {"name": "r²SCAN on a slab", "program": "dft", "known_error": "In our r²SCAN tests on four faces of Fe and Ni, work functions were 0.25 to 1.0 eV too low, and Fe's mean surface energy matched measurement; other magnets' are untested."}, "notes": ["The slab was started in the crystal's magnetic order, and no other was tried at the face.", "The surface stress is rough: in our test on one face of a metal, it went from 0.8 to 1.9 N/m with the mesh and the thickness.", "The cut leaves half of one plane on each side, and a face that ends in a whole plane can have very different values.", "The cut breaks 28.8 La–Ge (3.15 to 3.65 Å), 9.6 La–La (3.79 to 4.02 Å) and 1.6 Ge–Ge (2.49 Å) bonds per nm², for the two new faces together.", "The slab is bare and stoichiometric. A learned potential (PET-OMat) chose its cut and starting positions, from which r²SCAN relaxed it. A reconstruction may have been missed, and no other thickness was tried."], "caution": "The crystal's structure or ground state is in some doubt; see the notes after the results.", "values": {"surface_energy_J_per_m2": 1.24, "work_function_eV": 3.18, "tensile_surface_stress_averaged_over_directions_N_per_m": 0.9, "outer_atoms_move_out_from_slab_middle_A": {"La": -0.19, "Ge": -0.32}}, "structure": {"cell": {"a": 4.139, "b": 30.222, "c": 4.603}, "sites": [["La", "2a", 0, 0, 0], ["La", "4i", 0, 0.3874, 0], ["La", "4j", 0, 0.1974, 0.5], ["Ge", "4i", 0, 0.2784, 0], ["Ge", "4j", 0, 0.0938, 0.5], ["Ge", "4j", 0, 0.4587, 0.5]], "relaxed_in": "r²SCAN", "starting_structure": "a calculated one from the Alexandria database", "slab": {"atoms": 33, "thickness_A": 13.8, "surface_cell": {"a": 4.14, "b": 15.25, "gamma": 97.8}}}, "ground_state": {"method": "r²SCAN", "program": "dft", "energy_above_hull_meV_per_atom": 33, "magnetic_order": "ferromagnetic", "kind_of_order_is_decided_in_this_method": false}, "notes_on_the_results": {"notes": ["Another cut of this face gives 1.24 J/m², as the mean of its two sides.", "The remaining notes are on the crystal's structure and ground state.", "The magnetic order is undecided, since the lowest states are too close to rank with confidence. DFT often gives a metal weak moments that the real one lacks, so this one's may not be real."]}, "run_times": {"this_property": ["The learned potential PET-OMat, first guess at the structure, which DFT may not use (11 atoms): 8 s on 4 vCPUs (Intel Xeon).", "The learned potential PET-OMat, screening and relaxations of candidate slabs, 3 runs (at most 96 atoms): from 62 s (1 face) to 3.7 min (15 faces) on 16 vCPUs, summing to 5.9 min.", "r²SCAN relaxation in a fixed cell (11 atoms, 72 k-points, spin-polarised, cell with vacuum, 5 steps): 60 s on 16 vCPUs (AMD EPYC).", "r²SCAN single point (11 atoms, 168 k-points, spin-polarised, cell with vacuum): 4.1 min on 4 vCPUs (Intel Xeon 6975P-C).", "r²SCAN single point (11 atoms, 840 k-points, spin-polarised): 60 s on 16 vCPUs (AMD EPYC).", "r²SCAN relaxation in a fixed cell, 3 runs (33 atoms, spin-polarised, cell with vacuum): from 5.1 min (24 k-points, 6 steps) to 7.1 min (27 k-points, 5 steps) on 16 vCPUs (Intel Xeon), summing to 18 min.", "r²SCAN single point, 5 runs (spin-polarised): from 59 s (11 atoms, 768 k-points) to 9.6 min (33 atoms, 56 k-points, cell with vacuum) on 16 vCPUs, summing to 23 min.", "Together these used 13 vCPU-hours.", "These runs were for 4 cuts of its faces together."]}}